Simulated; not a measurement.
{"formula": "Sr2Au3InGe4", "space_group": "P-4m2", "property": "surface energy and work function", "of": {"face": "(0 0 1)", "terminations": ["half a plane of Ge, with Sr at 1.28 Å beneath it as cut", "half a plane of Ge, with AuIn at 1.62 Å beneath it as cut"]}, "method": {"name": "r²SCAN on a slab", "program": "dft", "known_error": "In our r²SCAN tests, work functions were 0.2 eV too low on average and up to 0.7 (37 faces of 16 crystals), and five elements' mean surface energies within 21% of measurement; compounds' are untested."}, "notes": ["The surface stress is rough: in our test on one face of a metal, it went from 0.8 to 1.9 N/m with the mesh and the thickness.", "The cut leaves half of one plane on each side, and a face that ends in a whole plane can have very different values.", "The cut breaks 10.0 Sr–Au (3.66 Å), 10.0 Sr–Ge (3.40 Å), 10.0 Sr–In (3.66 Å), 7.5 Au–Ge (2.53 to 2.75 Å) and 5.0 In–Ge (2.75 Å) bonds per nm², for the two new faces together.", "The slab's two sides differ, so its energy and stress are their means, and any pair of numbers is in the order of the terminations.", "The slab is bare and stoichiometric. A learned potential (PET-OMat) chose its cut and starting positions, from which r²SCAN relaxed it, with its middle held. A reconstruction may have been missed, and no other thickness was tried.", "The values leave out spin–orbit coupling."], "structure": {"cell": {"a": 4.461, "c": 11.123}, "sites": [["Sr", "2g", 0, 0.5, 0.2604], ["Au", "1a", 0, 0, 0], ["Au", "2g", 0, 0.5, 0.6274], ["In", "1b", 0.5, 0.5, 0], ["Ge", "1c", 0.5, 0.5, 0.5], ["Ge", "1d", 0, 0, 0.5], ["Ge", "2g", 0, 0.5, 0.8547]], "relaxed_in": "r²SCAN", "starting_structure": "a calculated one from the Alexandria database", "slab": {"atoms": 20, "thickness_A": 11.1, "surface_cell": {"a": 6.31, "b": 6.31, "gamma": 90.0}}}, "values": {"mean_surface_energy_J_per_m2": 1.05, "work_function_eV": [4.11, 4.43], "mean_tensile_surface_stress_averaged_over_directions_N_per_m": 0.1, "outer_atoms_move_out_from_slab_middle_A": [{"Ge": -0.05}, {"Ge": -0.61}]}, "ground_state": {"method": "r²SCAN", "program": "dft", "energy_above_hull_meV_per_atom": 29, "magnetic_order": "none"}, "notes_on_the_results": {"notes": ["Another cut of this face gives 1.1 J/m², as the mean of its two sides.", "Another cut of this face gives 1.02 J/m², as the mean of its two sides.", "Another cut of this face gives 1.07 J/m²."]}, "run_times": {"this_property": ["The learned potential PET-OMat, first guess at the structure, which DFT may not use (10 atoms): 9 s on 4 vCPUs (AMD EPYC).", "The learned potential PET-OMat, screening and relaxations of candidate slabs, 3 runs (at most 112 atoms): from 31 s (1 face) to 3.2 min (13 faces) on 16 vCPUs, summing to 4.4 min.", "r²SCAN relaxation in a fixed cell, 6 runs (cell with vacuum): from 24 s (10 atoms, 81 k-points, 5 steps) to 2.7 min (40 atoms, 18 k-points, 6 steps) on 16 vCPUs (Intel Xeon), summing to 8.0 min.", "r²SCAN single point, 9 runs: from 12 s (10 atoms, 1,014 k-points) to 2.1 min (10 atoms, 1,080 k-points) on 16 vCPUs, summing to 8.8 min.", "r²SCAN single point (10 atoms, 169 k-points, cell with vacuum): 76 s on 4 vCPUs (Intel Xeon).", "Together these used 5.7 vCPU-hours.", "These runs were for 6 cuts of its faces together."]}}